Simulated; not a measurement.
{"formula": "SrGa2Al2", "space_group": "I4/mmm", "property": "electric field gradients and quadrupole couplings", "method": {"name": "r²SCAN", "program": "dft", "known_error": "In our tests on 74 crystals, 83 quadrupole couplings of various elements lay typically 10% from the measured ones, and within 25% four times in five, though small ones can be far off."}, "notes": ["The gradients are for atoms at rest. Vzz is the tensor's principal value of largest size. A coupling is the size of eQVzz/h, for the isotope's tabulated quadrupole moment Q (Stone, IAEA, INDC(NDS)-0833, 2021)."], "caution": "Some of these results are doubtful; see the notes after them.", "structure": {"cell": {"a": 4.483, "c": 10.816}, "sites": [["Sr", "2a", 0, 0, 0], ["Ga", "4d", 0, 0.5, 0.25], ["Al", "4e", 0, 0, 0.3793]], "relaxed_in": "r²SCAN", "starting_structure": "a calculated one from the Alexandria database"}, "values": {"sites": {"Sr": {"Vzz_1e21_V_per_m2": 1.36, "asymmetry": 0.0, "isotope": "87Sr", "quadrupole_coupling_size_MHz": 10.0, "highest_NQR_line_MHz": 1.67}, "Ga": {"Vzz_1e21_V_per_m2": -6.77, "asymmetry": 0.0, "isotope": "69Ga", "quadrupole_coupling_size_MHz": 28.0, "highest_NQR_line_MHz": 14.0}, "Al": {"Vzz_1e21_V_per_m2": -1.2, "asymmetry": 0.0, "Vzz_axis": "along c (towards a neighbouring Al)", "isotope": "27Al", "quadrupole_coupling_size_MHz": 4.25, "highest_NQR_line_MHz": 1.28}}}, "ground_state": {"method": "r²SCAN", "program": "dft", "energy_above_hull_meV_per_atom": 68, "magnetic_order": "none"}, "notes_on_the_results": {"notes": ["By Löwdin's projections, Al's p orbital along the axis of Vzz holds 0.74 electrons, and the two across it 0.70 each on average. These counts move charge from anions to cations, so they compare only between sites with like neighbours, and to about 0.03 electron. In our tests an imbalance of under 0.2 electron followed the gradient poorly.", "At Sr and Ga, a coarser mesh of k-points may change the gradient by up to a quarter, or by 0.04 × 10²¹ V/m² where it is small.", "The remaining notes are on the crystal's structure and ground state.", "The crystal lies 68 meV per atom above another structure of this formula, one from the Materials Project in space group I4/mmm too but with its atoms arranged differently."]}, "run_times": {"this_property": ["r²SCAN single point with electric field gradients, 2 runs (5 atoms): 8 s (1,600 k-points) and 14 s (3,888 k-points) on 4 vCPUs (AMD EPYC).", "r²SCAN single point (5 atoms, 864 k-points): 7 s on 4 vCPUs (AMD EPYC).", "Together these used 1.9 vCPU-minutes."]}}